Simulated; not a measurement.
{"formula": "KH2SeI", "space_group": "Pmma", "property": "band gap", "method": {"name": "HSE06, without phonons or spin–orbit coupling, but for the values that name the coupling", "program": "dft", "known_error": "In our tests on crystals other than halides to which it gave 4 to 6 eV, HSE06 missed 14 measured band gaps by 0.4 eV on average, nearly always too narrow, and 28 edges of absorption by as much, either way."}, "notes": ["The change that spin–orbit coupling makes to the gap is from HSE06 made self-consistent with it.", "Coordinates of k are in the reciprocal axes of the conventional cell."], "structure": {"cell": {"a": 9.48, "b": 4.925, "c": 6.567}, "sites": [["K", "2a", 0, 0, 0], ["H", "4k", 0.25, 0.2138, 0.468], ["Se", "2e", 0.25, 0, 0.626], ["I", "2f", 0.25, 0.5, 0.1005]], "relaxed_in": "r²SCAN+rVV10", "starting_structure": "a calculated one, made by putting other elements into a structure from the Materials Project or the Crystallography Open Database and relaxing it with the learned potential PET-OMat"}, "values": {"band_gap_eV": 4.65, "gap_type": "indirect", "valence_top_at": "zone-boundary point k = (0.5, 0, 0)", "conduction_bottom_at": "Γ", "least_direct_gap_eV": 4.68, "least_direct_gap_at": "Γ", "band_gap_with_spin_orbit_eV": 4.44, "gap_type_with_spin_orbit": "direct, or nearly so", "least_direct_gap_with_spin_orbit_eV": 4.44}, "ground_state": {"method": "r²SCAN+rVV10", "program": "dft", "energy_above_hull_meV_per_atom": 42, "band_gap_eV": 4.09, "band_gap_with_spin_orbit_eV": 3.9, "magnetic_order": "none"}, "run_times": {"this_property": ["HSE06 single point with band energies, 2 runs (10 atoms): 12 s (18 k-points, bands at 1 k-point) and 20 s (16 k-points, bands at 6 k-points) on 16 vCPUs (Intel Xeon).", "HSE06+SOC single point with band energies (10 atoms, 18 k-points, bands at 1 k-point): 47 s on 16 vCPUs (Intel Xeon).", "Together these used 21 vCPU-minutes."]}}